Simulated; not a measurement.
{"formula": "MnZn4Po5", "space_group": "I-4", "property": "Bader charges", "method": {"name": "r²SCAN+rVV10, with Bader's analysis of the density", "program": "our DFT code", "known_error": "In our tests on over 100 crystals, our DFT code's and VASP's mean charges of an element differed by 0.01 e in the median, and by about 0.3 e at most, in perchlorates, where our DFT code's match a calculation with all the electrons."}, "notes": ["Sites are numbered by element in the order of the structure's list, and are given only where an element's atoms differ by 0.05 e or more.", "A Bader charge is not an oxidation state: in a salt it's usually smaller, and in an alloy it also counts how the atoms share the space.", "Our own script averages the atoms' charges, and gives any maximum of the density on a bond between two like atoms of a non-metal or metalloid to those atoms.", "The values leave out spin–orbit coupling.", "The remaining notes are on the crystal's structure and ground state.", "Nearly all the compounds of Po from which the hull is built are copies of like elements' compounds, so a missing competing phase is likelier than usual.", "Without spin–orbit coupling, the gap in r²SCAN+rVV10 of a compound of Pb, Bi or Po can be far wider than the real one, as it is in PbTe and Bi₂Te₃.", "With spin–orbit coupling a gap in r²SCAN+rVV10 is usually too narrow, so it needn't be nearer the real one than the gap without.", "r²SCAN+rVV10 can choose the wrong magnetic order, or give one to a crystal that really has none."], "structure": {"cell": {"a": 10.001, "c": 6.332}, "sites": [["Mn", "2a", 0, 0, 0], ["Zn", "8g", 0.1001, 0.3022, 0.5007], ["Po", "2c", 0, 0.5, 0.25], ["Po", "8g", 0.1023, 0.7967, 0.7428]], "relaxed_in": "r²SCAN+rVV10", "starting_structure": "a guess, made by putting other elements into another crystal's structure, with its cell estimated from like compounds, by learned potentials and a fit to DFT's volumes"}, "values": {"mean_charges_e": {"Mn": 0.87, "Zn": 0.48, "Po": -0.56}, "charges_of_unlike_sites_e": {"Po1": -0.47, "Po2": -0.58}, "mean_basin_volumes_Å3": {"Mn": 18.9, "Zn": 18.8, "Po": 44.5}}, "ground_state": {"method": "r²SCAN+rVV10", "program": "our DFT code", "energy_above_hull_meV_per_atom": 14, "magnetic_order": "antiferromagnetic"}, "run_times": {"this_property": ["Our DFT code, r²SCAN+rVV10 single point with Bader charges (20 atoms, 80 k-points, spin-polarised): 77 s on 16 vCPUs (Intel Xeon)."]}}